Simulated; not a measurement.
{"formula": "Y3Ga4Al7", "space_group": "C2/m", "property": "orbital make-up of the electronic states", "method": {"name": "r²SCAN, with Löwdin's projections of the states", "program": "our DFT code", "known_error": "In our tests on 61 crystals, our DFT code and VASP agreed within 0.05 eV on a centre and 1 point on a share nine times in ten, but another choice of orbitals often changes a share by 10 to 60% of itself, and typically moves a centre by 0.1 eV, or by 0.3 for an early metal's d and 0.7 for a metal's p."}, "notes": ["Our DFT code projects the states on free atoms' orbitals, made orthogonal by Löwdin's method, and our own script averages over energy, so counts and shares are approximate.", "A shell's centre is the mean energy of the middle 80% of its filled states, over all its element's atoms, and its marks are the means around their 10% and 90% points. Its count includes its share of the bonds, so a formally empty shell has one too.", "Energies are from the Fermi level, and states are counted down to −17 eV. A shell may have gaps between its marks, so its centre is a mean and needn't be a level. Weight in a distant band can pull a mark far out, and the centre too.", "Densities of states are of both spins, and are converged to about 5%, except beside narrow peaks and in dips. Those at the Fermi level are averaged over about 0.1 eV, so beside a steep edge they take in its tail.", "The rest of the states lies in shells that aren't named, such as most elements' outer s, or in no orbital, as between the atoms. Most metals' empty p shells aren't projected on, so their neighbours' counts and shares take in part of that weight.", "The d shell of Y is wide enough to take in part of the neighbours' states, so its weight in the filled states and at the Fermi level can be too high."], "values": {"filled_shells": {"Y 4d": {"electrons_per_atom": 2.3, "centre_eV": -2.65, "lower_mark_eV": -7.0, "upper_mark_eV": -0.6}, "Ga 4s": {"electrons_per_atom": 1.0, "centre_eV": -7.48, "lower_mark_eV": -10.2, "upper_mark_eV": -2.6}, "Ga 4p": {"electrons_per_atom": 2.4, "centre_eV": -3.83, "lower_mark_eV": -7.6, "upper_mark_eV": -1.3}, "Al 3p": {"electrons_per_atom": 2.0, "centre_eV": -4.2, "lower_mark_eV": -8.9, "upper_mark_eV": -1.2}}, "states_at_the_fermi_level_per_eV_per_atom": 0.28, "mean_states_per_eV_per_atom_in_ranges_from_the_fermi_level": {"−1.5 to 0 eV": 0.29, "−0.3 to 0 eV": 0.24, "0 to 0.3 eV": 0.37, "0 to 1.5 eV": 0.5}, "shares_at_the_fermi_level_percent": {"Y 4d": 31, "Al 3p": 25, "Ga 4p": 17, "Ga 4s": 7, "the rest": 19}, "states_at_the_fermi_level_per_eV_per_atom_of_its_element": {"Y 4d": 0.41, "Ga 4s": 0.069, "Ga 4p": 0.17, "Al 3p": 0.14}}, "structure": {"cell": {"a": 15.839, "b": 4.169, "c": 9.822, "beta": 125.95}, "sites": [["Y", "2a", 0, 0, 0], ["Y", "4i", 0.3206, 0, 0.316], ["Ga", "4i", 0.1209, 0, 0.8411], ["Ga", "4i", 0.3375, 0, 0.7317], ["Al", "2c", 0, 0, 0.5], ["Al", "4i", 0.1566, 0, 0.4243], ["Al", "4i", 0.3231, 0, 0.9768], ["Al", "4i", 0.4898, 0, 0.7067]], "relaxed_in": "r²SCAN", "starting_structure": "a calculated one from the Alexandria database"}, "ground_state": {"method": "r²SCAN", "program": "our DFT code", "energy_above_hull_meV_per_atom": 12, "magnetic_order": "none"}, "notes_on_the_results": {"notes": ["Within 1.5 eV of the Fermi level the density of states, per eV and atom and averaged over about 0.1 eV, is highest (0.57) at +0.45 eV. Within 1.5 eV of the Fermi level it is lowest (0.21) at −0.30 eV."]}, "run_times": {"this_property": ["Our DFT code, r²SCAN single point with density of states (14 atoms, 9×9×9 k-mesh, 17×17×17 k-mesh for the density of states): 2.5 min on 16 vCPUs (AMD EPYC)."]}}